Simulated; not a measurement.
{"formula": "YRh2B2", "space_group": "I4/mmm", "property": "relaxed structure and formation energy", "method": {"name": "r²SCAN", "program": "dft", "known_error": "On alloys and other crystals with few anions or none in our tests, it missed measured formation enthalpies by 0.05 eV per atom and volumes by 1.5% on average. Its competing phases and elements may have used any of our builds. Put on one zero, their energies agreed within 0.13 meV per atom in nine of ten, but about one magnetic run in fifty ended in another state."}, "notes": ["A learned potential took the relaxation's first steps, and DFT finished it. No distortion of lower symmetry was looked for, except any that an order of spins or orbitals brings, so the crystal may be unstable against one.", "The hull is built from a list of measured and predicted phases of these elements, in the same method. Most of those were relaxed by a learned potential and then loosely by DFT, which in a few left the potential's cell as it was.", "In our tests the cohesive energies of 22 transition metals missed by 0.4 eV per atom on average, and a compound carries its elements' errors in proportion.", "The states at the Fermi level are averaged over about 0.1 eV.", "The formation energy is relative to hcp Y (ferromagnetic in r²SCAN, unlike the real metal; the moments lower that metal by about 40 meV per Y atom), fcc Rh and α-rhombohedral B."], "values": {"formation_energy_eV_per_atom": -0.747, "energy_above_hull_meV_per_atom": 39, "cohesive_energy_eV_per_atom": 6.22, "band_gap_eV": 0.0, "states_at_fermi_level_per_eV_per_atom": 0.25, "unenhanced_sommerfeld_coefficient_mJ_per_K2_per_mol_of_atoms": 0.59, "density_g_per_cm3": 7.65, "volume_Å3_per_atom": 13.73, "magnetic_order": "none", "dimensions_of_bonding": 3, "is_polar": false, "nearest_neighbours_Å": {"Rh–B": 2.15, "Y–B": 3.03}, "neighbours": {"Y": "8 B at 3.03 Å and 8 Rh at 3.04 Å [2 more B at 3.35 Å]", "Rh": "4 B at 2.15 Å, 4 Rh at 2.69 Å and 4 Y at 3.04 Å [RhB₄ tetrahedron, angles 102 to 125°]", "B": "4 Rh at 2.15 Å and 4 Y at 3.03 Å"}, "shortest_distances_of_other_pairs_Å": {"Y–Y": 3.81}, "lowest_mixture_of_other_formulas": [{"formula": "Y2Rh5B4", "space_group": "Fmmm", "share_of_atoms": 0.733, "formation_energy_eV_per_atom": -0.789, "structure_is_by_analogy": true}, {"formula": "YRhB2", "space_group": "Pnma", "share_of_atoms": 0.267, "formation_energy_eV_per_atom": -0.776, "structure_is_from": "our own calculations"}], "energy_above_that_mixture_meV_per_atom": 39}, "structure": {"cell": {"a": 3.811, "c": 9.45}, "sites": [["Y", "2a", 0, 0, 0], ["Rh", "4d", 0, 0.5, 0.25], ["B", "4e", 0, 0, 0.3545]], "relaxed_in": "r²SCAN", "before_relaxation": {"source": "a calculated one from the Alexandria database", "space_group": "I4/mmm", "cell": {"a": 3.827, "c": 9.434}, "sites": [["Y", "2a", 0, 0, 0], ["Rh", "4d", 0, 0.5, 0.25], ["B", "4e", 0, 0, 0.3587]]}}, "notes_on_the_results": {"notes": ["Another structure of this formula, one built by analogy with a form of YIr₂B₂, in space group Fddd, lies 15 meV per atom below the crystal. That structure has a formation energy of −0.762 eV per atom and 14.2 Å³ per atom, and is listed with 10 atoms in its primitive cell. On its own mesh of k-points, that structure's gap is zero in r²SCAN.", "The relaxed crystal is itself among the listed phases, one built by analogy with a form of YCo₂B₂.", "No lower state came from starting with parallel or opposed spins."]}, "run_times": {"relaxation_and_ground_state": ["The learned potential PET-MAD, first guess at the structure, which DFT may not use (5 atoms): 11 s on 4 vCPUs (AMD EPYC).", "r²SCAN single point, 9 runs: from 4 s (5 atoms, 512 k-points, light settings) to 17 s (10 atoms, 256 k-points, spin-polarised, light settings) on 4 vCPUs, summing to 83 s.", "r²SCAN single point (10 atoms, 288 k-points, spin-polarised, light settings): 6 s on 16 vCPUs (AMD EPYC).", "r²SCAN relaxation (5 atoms, 576 k-points, 6 steps): 8 s on 4 vCPUs (AMD EPYC).", "r²SCAN single point with band energies (5 atoms, 600 k-points, bands at 284 k-points): 9 s on 4 vCPUs (AMD EPYC).", "Together these used 9.0 vCPU-minutes."]}}